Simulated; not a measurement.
{"formula": "Cu3VTeS3", "space_group": "R3m", "property": "surface energy and band edges", "of": {"face": "(0 0 0 1)", "terminations": ["3 Cu, with 3 S at 0.80 Å beneath it as cut", "V, with Te at 0.50 Å beneath it as cut"]}, "method": {"name": "r²SCAN on a slab, with HSE06 for the band edges that are marked so", "program": "dft", "known_error": "In our tests on ten faces, ionisation energies were on average 0.4 eV off in HSE06 and 0.8 in r²SCAN, and up to 1.1 and 1.7 too low (MgO), and seven faces' affinities 0.3 and 0.4 eV off on average, and up to 0.9 and 1.2; the surface energy is untested."}, "notes": ["The band edges are the crystal's own, and leave out the face's states in the gap, which either side may hold.", "The slab's two sides differ, so its energy and stress are their means, and any pair of numbers is in the order of the terminations.", "The slab is bare and stoichiometric. A learned potential (PET-OMat) chose its cut and starting positions, from which r²SCAN relaxed it, with its middle held. A reconstruction may have been missed.", "The values leave out spin–orbit coupling.", "The remaining notes are on the crystal's structure and ground state.", "r²SCAN puts Cu's and Ag's filled d levels too high, so such a compound's gap is typically 0.6 to 1.1 eV too narrow, and can close."], "caution": "Some of these results are doubtful; see the notes after them.", "structure": {"cell": {"a": 7.944, "c": 9.149}, "sites": [["Cu", "9b", 0.1622, 0.8378, 0], ["V", "3a", 0, 0, 0.1691], ["Te", "3a", 0, 0, 0.448], ["S", "9b", 0.1829, 0.8171, 0.7537]], "relaxed_in": "r²SCAN", "starting_structure": "a calculated one, made by putting other elements into a structure from the Materials Project or the Crystallography Open Database and relaxing it with the learned potential PET-OMat", "slab": {"atoms": 48, "thickness_A": 18.3, "surface_cell": {"a": 7.94, "b": 7.94, "gamma": 60.0}}}, "values": {"mean_surface_energy_J_per_m2": 0.59, "ionisation_energy_eV": [5.69, 4.26], "electron_affinity_eV": [4.74, 3.32], "ionisation_energy_hse06_eV": [6.22, 4.34], "electron_affinity_hse06_eV": [4.58, 2.7], "empty_surface_states_below_conduction_bottom_eV": 0.92, "mean_tensile_surface_stress_averaged_over_directions_N_per_m": 0.2, "outer_atoms_move_out_from_slab_middle_A": [{"Cu": -0.28}, {"V": -0.11}]}, "ground_state": {"method": "r²SCAN", "program": "dft", "energy_above_hull_meV_per_atom": 0, "magnetic_order": "none"}, "notes_on_the_results": {"notes": ["Relaxing moves Te atoms by up to 1.7 Å, so the values are of a face that has rearranged, and may no longer end as it was cut.", "The slab has a gap of at most 0.2 eV, because its faces have states of their own or charge passes between them. Moments or a larger reconstruction could widen the gap and lower the energy.", "The cut breaks 5.5 Cu–S (2.27 Å) and 1.8 V–Te (2.55 Å) bonds per nm², besides 5.5 Cu–V (2.79 Å) contacts, for the two new faces together."]}, "run_times": {"this_property": ["The learned potential PET-OMat, first guess at the structure, which DFT may not use (8 atoms): 9 s on 4 vCPUs (AMD EPYC).", "The learned potential PET-OMat, screening and relaxations of candidate slabs, 3 runs (at most 128 atoms): from 32 s (1 face) to 2.6 min (12 faces) on 16 vCPUs, summing to 5.0 min.", "r²SCAN single point, 11 runs (cell with vacuum): from 21 s (24 atoms, 24 k-points) to 74 s (32 atoms, 100 k-points) on 16 vCPUs (AMD EPYC), summing to 7.8 min.", "r²SCAN single point, 9 runs: from 14 s (8 atoms, 192 k-points) to 1.8 min (48 atoms, 16 k-points, cell with vacuum) on 4 vCPUs, summing to 7.6 min.", "r²SCAN relaxation in a fixed cell (48 atoms, 9 k-points, cell with vacuum, 5 steps): 85 s on 4 vCPUs (AMD EPYC 9R45).", "r²SCAN relaxation in a fixed cell, 6 runs (cell with vacuum): from 22 s (32 atoms, 9 k-points, 4 steps) to 66 s (64 atoms, 9 k-points, 5 steps) on 16 vCPUs (AMD EPYC), summing to 4.1 min.", "r²SCAN single point with band energies, 3 runs (cell with vacuum): from 64 s (48 atoms, 49 k-points, bands at 7 k-points) to 2.2 min (64 atoms, 16 k-points, bands at 16 k-points) on 16 vCPUs (AMD EPYC), summing to 4.7 min.", "r²SCAN single point with band energies, 2 runs (8 atoms, bands at 1 k-point): 9 s (108 k-points) and 11 s (112 k-points) on 4 vCPUs (AMD EPYC).", "HSE06 single point with band energies (8 atoms, 108 k-points, bands at 5 k-points): 26 s on 16 vCPUs (AMD EPYC).", "HSE06 single point, 3 runs (9 k-points, cell with vacuum): from 55 s (24 atoms) to 3.4 min (48 atoms) on 16 vCPUs (AMD EPYC), summing to 6.2 min.", "Together these used 8.1 vCPU-hours.", "These runs were for 4 cuts of its faces together."]}}